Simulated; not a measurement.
{"formula": "Sc6BS5", "space_group": "C2/m", "property": "optical response and colour of a metal", "method": {"name": "r²SCAN", "program": "dft", "known_error": "In our tests on 21 metals, its reflectance near 633 nm missed the measured one by 4 percentage points in the median, but by 19 to 28 in copper, TiN and AuAl₂, and in an earlier test by 38 in VN."}, "notes": ["The spectrum is that of independent particles, without local fields or spin–orbit coupling. The free electrons' damping isn't calculated, but taken as 0.1 eV. The transitions between bands are smeared by 0.1 eV, and their lifetimes, which would smooth peaks and dips, are left out.", "A reflectance is a flat surface's at normal incidence, and the colour is that of its mirror reflection in daylight. They and ε are means over polarisations. The film is free-standing and has that mean ε, and the sunlight is AM1.5G. The sphere is far smaller than the wavelength, and a value for a range is a mean over photon energy.", "The lowest plasmon is taken as the first energy at which ε₁ rises through zero with an ε₂ under 2, or under 5 if that zero is sharp. The strongest peak of energy loss can lie far higher."], "values": {"unscreened_plasma_energy_of_free_electrons_eV": 4.26, "least_unscreened_plasma_energy_over_polarisations_eV": 4.12, "polarisation_of_plasmon_and_onset": "none, as they are those of the mean ε", "lowest_plasmon_eV": 1.49, "interband_onset_eV": null, "width_of_clear_window_above_plasmon_eV": 0.0, "reflectance_percent": {"450 nm": 28, "550 nm": 28, "633 nm": 33, "650 nm": 33}, "permittivity_at_633_nm": {"ε1": 2.4, "ε2": 7.6}, "interband_ε2": {"0.5 eV": 13, "0.75 eV": 9.3, "1 eV": 5.6, "1.25 eV": 3.2, "1.5 eV": 2.6, "2 eV": 7.2, "3 eV": 4.3, "5 eV": 7.3}, "colour_CIELAB": {"L*": 61, "a*": 3, "b*": 4, "C*": 4}, "sunlight_absorbed_by_an_opaque_piece_percent": 56, "daylight_through_a_10_nm_film_percent": 54, "width_of_hyperbolic_range_eV": 0.0, "absorption_of_a_small_sphere_in_water_um2_per_um3": {"400 to 700 nm": 21, "700 to 1350 nm": 18}, "mean_interband_ε2_from_800_to_2500_nm": 6.0}, "structure": {"cell": {"a": 6.346, "b": 10.977, "c": 6.351, "beta": 109.42}, "sites": [["Sc", "4i", 0.2287, 0, 0.7671], ["Sc", "8j", 0.2307, 0.1537, 0.2321], ["B", "2a", 0, 0, 0], ["S", "2d", 0, 0.5, 0.5], ["S", "4g", 0, 0.334, 0], ["S", "4h", 0, 0.1717, 0.5]], "relaxed_in": "r²SCAN", "starting_structure": "a guess, made by putting other elements into another crystal's structure, and relaxing or resizing it with learned potentials"}, "ground_state": {"method": "r²SCAN", "program": "dft", "energy_above_hull_meV_per_atom": 0, "magnetic_order": "none"}, "notes_on_the_results": {"notes": ["The free electrons' plasma energy is 4.26 eV (4.4 along b, 4.3 at 41° from a and 4.1 at 21° from c). With the transitions between bands, the lowest plasmon lies at 1.49 eV, where the mean ε₁ rises through zero and ε₂, with the free electrons' part, is 3.1. With such a loss a zero counts only if its width is under a fifth of its energy, and this one's width is 0.24 eV, which depends on the assumed damping.", "Up to 8 eV, the mean ε₂ of the transitions between bands has local peaks of 7.5 at 1.9 eV and 7.4 at 5.2 eV. It is already over 1 at 0.3 eV, the lowest energy that is looked at, so no onset is given. It is over 1 at the plasmon, so no clear window, in which it would stay under 1, opens there.", "Between 0.5 and 5 eV, a small sphere of it in water absorbs with its most prominent peak at 1.38 eV, where its cross-section for each volume is 43 μm² per μm³ and ε is −3.0 + 3.0i for the polarisation that absorbs most. The sphere's plasmon needs ε₁ near −3.5 and a small ε₂.", "From 1.46 eV to 1.51 eV, ε₁ is negative for one polarisation and positive for another. But to count as hyperbolic it has to be larger in size than ε₂ in both, and no such range is 0.05 eV wide. Within that stretch it comes nearest at 1.49 eV, where ε is −0.60 + 2.7i at 20° from a and 0.94 + 3.8i at 40° from c."]}, "run_times": {"this_property": ["r²SCAN single point with independent-particle optics (12 atoms, 288 k-points, 92 empty bands): 25 min on 16 vCPUs (AMD EPYC)."]}}